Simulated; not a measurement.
{"formula": "SrLaNi2", "space_group": "Amm2", "property": "optical response and colour of a metal", "method": {"name": "r²SCAN", "program": "dft", "known_error": "In our tests on 21 metals, its reflectance near 633 nm missed the measured one by 4 percentage points in the median, but by 19 to 28 in copper, TiN and AuAl₂, and in an earlier test by 38 in VN."}, "notes": ["The spectrum is that of independent particles, without local fields or spin–orbit coupling. The free electrons' damping isn't calculated, but taken as 0.1 eV. The transitions between bands are smeared by 0.1 eV, and their lifetimes, which would smooth peaks and dips, are left out.", "A reflectance is a flat surface's at normal incidence, and the colour is that of its mirror reflection in daylight. They and ε are means over polarisations. The film is free-standing and has that mean ε, and the sunlight is AM1.5G. The sphere is far smaller than the wavelength, and a value for a range is a mean over photon energy.", "r²SCAN misplaces the f levels of La, so the transitions from or to them are unreliable.", "The lowest plasmon is taken as the first energy at which ε₁ rises through zero with an ε₂ under 2, or under 5 if that zero is sharp. The strongest peak of energy loss can lie far higher. Over 8 eV ε₁ often grazes zero, so the plasmon can be many eV wide, and another zero could have counted. Its energy hasn't been tested against measurement."], "values": {"unscreened_plasma_energy_of_free_electrons_eV": 2.92, "least_unscreened_plasma_energy_over_polarisations_eV": 2.21, "polarisation_of_plasmon_and_onset": "along a", "lowest_plasmon_eV": 8.33, "interband_onset_eV": null, "reflectance_percent": {"450 nm": 53, "550 nm": 52, "633 nm": 52, "650 nm": 52}, "permittivity_at_633_nm": {"ε1": 0.05, "ε2": 17}, "interband_ε2": {"0.5 eV": 61, "0.75 eV": 35, "1 eV": 27, "1.25 eV": 23, "1.5 eV": 20, "2 eV": 17, "3 eV": 12, "5 eV": 4.3}, "colour_CIELAB": {"L*": 77, "a*": 0, "b*": -1, "C*": 1}, "sunlight_absorbed_by_an_opaque_piece_percent": 45, "daylight_through_a_10_nm_film_percent": 26, "width_of_hyperbolic_range_eV": 0.0, "absorption_of_a_small_sphere_in_water_um2_per_um3": {"400 to 700 nm": 17, "700 to 1350 nm": 6.2}, "mean_interband_ε2_from_800_to_2500_nm": 31}, "structure": {"cell": {"a": 4.142, "b": 4.056, "c": 11.973}, "sites": [["Sr", "2a", 0, 0, 0], ["La", "2b", 0.5, 0, 0.2662], ["Ni", "2a", 0, 0, 0.7088], ["Ni", "2b", 0.5, 0, 0.6072]], "relaxed_in": "r²SCAN", "starting_structure": "a guess, made by putting other elements into a structure that a learned potential had relaxed, and scaling its cell"}, "ground_state": {"method": "r²SCAN", "program": "dft", "energy_above_hull_meV_per_atom": 115, "magnetic_order": "none"}, "notes_on_the_results": {"notes": ["The free electrons' plasma energy is 2.92 eV (3.2 along a, 3.2 along b and 2.2 along c). The plasmon is given for light polarised along a, where the crystal conducts best. That polarisation's ε₁ first rises through zero at 0.38 eV, but with an ε₂ of 99 that is too damped to count as a plasmon. The lowest zero that is sharp, or has little loss, is the plasmon at 8.33 eV.", "Up to 8 eV, the mean ε₂ of the transitions between bands has a local peak of 61 at 0.5 eV. For light polarised along a, the ε₂ of the transitions between bands is already over 1 at 0.3 eV, the lowest energy that is looked at, so no onset is given. A clear window, in which it stays under 1 just above the plasmon, is looked for only where the plasmon lies under 5 eV.", "At 633 nm, by axis, ε is −5.5 + 18i along a, −0.25 + 19i along b and 5.9 + 16i along c. Depending on the polarisation, it reflects 58% along a, 53% along b and 45% along c, a contrast of 13 points.", "The absorption of a small sphere of it in water has no strong, clear peak between 0.5 and 5 eV, but rises to 117 μm² per μm³ by 5 eV. The sphere's plasmon needs ε₁ near −3.5 and a small ε₂.", "From 0.81 eV to 2.45 eV, ε₁ is negative for one polarisation and positive for another, and that is the widest of several such stretches. But to count as hyperbolic it has to be larger in size than ε₂ in both, and no such range is 0.05 eV wide. Within that stretch it comes nearest at 1.96 eV, where ε is −5.5 + 18i along a, −0.24 + 19i along b and 5.9 + 16i along c."]}, "run_times": {"this_property": ["r²SCAN single point with independent-particle optics (4 atoms, 576 k-points, 85 bands, k·p interpolation between the k-points): 92 s on 4 vCPUs (AMD EPYC)."]}}